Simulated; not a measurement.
{"formula": "Na3HoCl6", "space_group": "P2_1/c", "property": "surface energy and band edges", "of": {"face": "(0 0 1)", "termination": "NaCl, with Cl at 1.63 Å beneath it as cut"}, "method": {"name": "r²SCAN+rVV10 on a slab, with HSE06 for the band edges that are marked so", "program": "our DFT code", "known_error": "In our tests on ten faces, ionisation energies were on average 0.4 eV off in HSE06 and 0.8 in r²SCAN, and up to 1.1 and 1.7 too low (MgO), and seven faces' affinities 0.3 and 0.4 eV off on average, and up to 0.9 and 1.2; the surface energy is untested."}, "notes": ["The band edges are the crystal's own, and leave out the face's states in the gap.", "The cut parts a slightly buckled plane of atoms, and a face that ends in the whole plane can have very different values.", "The cut breaks 16.6 Na–Cl (2.81 to 3.14 Å) bonds per nm², for the two new faces together.", "The band edges leave out the 4f levels of Ho, which may really lie in the gap and set the ionisation energy or the affinity.", "The slab is bare and stoichiometric. A learned potential (PET-OMat) chose its cut and starting positions, from which r²SCAN+rVV10 relaxed it, with its middle held. A reconstruction may have been missed.", "The remaining notes are on the crystal's structure and ground state.", "Ho is calculated as trivalent, with its 4f electrons held in the core, so their moment and levels are left out. Its PAW file is pslibrary's, regenerated with an added f projector that was set by agreement with VASP.", "The gap in r²SCAN+rVV10 is usually too narrow, but the 4f levels that are left out, above all Pr's and Tb's, can really lie inside a wide gap, and make the real one narrower still."], "caution": "The crystal's structure or ground state is in some doubt; see the notes after the results.", "structure": {"cell": {"a": 6.688, "b": 7.215, "c": 11.913, "beta": 122.94}, "sites": [["Na", "2a", 0, 0, 0], ["Na", "4e", 0.2079, 0.0884, 0.7422], ["Ho", "2d", 0.5, 0, 0.5], ["Cl", "4e", 0.1129, 0.1799, 0.4316], ["Cl", "4e", 0.2529, 0.8074, 0.921], ["Cl", "4e", 0.4052, 0.0614, 0.2583]], "relaxed_in": "r²SCAN+rVV10", "starting_structure": "a measured one from the Crystallography Open Database", "slab": {"atoms": 60, "thickness_A": 30.0, "surface_cell": {"a": 6.69, "b": 7.21, "gamma": 90.0}}}, "values": {"surface_energy_J_per_m2": 0.32, "ionisation_energy_eV": 7.54, "electron_affinity_eV": 1.6, "ionisation_energy_hse06_eV": 8.13, "electron_affinity_hse06_eV": 1.34, "gap_at_face_eV": 5.83, "filled_surface_states_above_valence_top_eV": 0.11, "tensile_surface_stress_averaged_over_directions_N_per_m": -0.1, "outer_atoms_move_out_from_slab_middle_A": {"Cl": 0.09, "Na": -0.47}}, "ground_state": {"method": "r²SCAN+rVV10", "program": "our DFT code", "energy_above_hull_meV_per_atom": 4, "magnetic_order_without_4f_moments": "none"}, "notes_on_the_results": {"notes": ["The remaining notes are on the crystal's structure and ground state.", "Its volume ends 5% smaller than in the measured structure from which it began, which is beyond the usual error."]}, "run_times": {"this_property": ["The learned potential PET-OMat, first guess at the structure, which DFT may not use (20 atoms): 13 s on 4 vCPUs (AMD EPYC).", "The learned potential PET-OMat, screening and relaxations of candidate slabs, 3 runs (at most 128 atoms): from 87 s (1 face) to 15 min (15 faces) on 16 vCPUs (AMD EPYC), summing to 18 min.", "Our DFT code, r²SCAN+rVV10 relaxation in a fixed cell, 8 runs (cell with vacuum): from 27 s (40 atoms, 6 k-points, 5 steps) to 53 s (60 atoms, 6 k-points, 7 steps) on 16 vCPUs (AMD EPYC), summing to 5.4 min.", "Our DFT code, r²SCAN+rVV10 single point, 14 runs: from 7 s (20 atoms, 36 k-points) to 41 s (60 atoms, 9 k-points, cell with vacuum) on 16 vCPUs (AMD EPYC), summing to 4.7 min.", "Our DFT code, r²SCAN+rVV10 single point (20 atoms, 3×3×3 k-mesh): 15 s on 4 vCPUs (AMD EPYC).", "Our DFT code, r²SCAN+rVV10 single point with band energies, 4 runs (60 atoms, 9 k-points, cell with vacuum): from 61 s (bands at 16 k-points) to 76 s (bands at 17 k-points) on 16 vCPUs (AMD EPYC), summing to 4.4 min.", "Our DFT code, r²SCAN+rVV10 single point with band energies, 2 runs (20 atoms, bands at 1 k-point): 13 s (12 k-points) and 13 s (18 k-points) on 4 vCPUs (AMD EPYC).", "Our DFT code, HSE06 single point with band energies (20 atoms, 12 k-points, bands at 3 k-points): 1.7 min on 16 vCPUs (AMD EPYC).", "Our DFT code, HSE06 single point, 4 runs (40 atoms, 4 k-points, cell with vacuum): 12 to 18 min each on 16 vCPUs (AMD EPYC), summing to 61 min.", "Together these used 25 vCPU-hours.", "These runs were for 4 cuts of its faces together."]}}